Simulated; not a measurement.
{"formula": "CrNi2Pt", "space_group": "P4/mmm", "property": "Bader charges", "method": {"name": "r²SCAN, with Bader's analysis of the density", "program": "our DFT code", "known_error": "In our tests on over 100 crystals, our DFT code's and VASP's mean charges of an element differed by 0.01 e in the median, and by about 0.3 e at most, in perchlorates, where our DFT code's match a calculation with all the electrons."}, "notes": ["A Bader charge is not an oxidation state: in a salt it's usually smaller, and in an alloy it also counts how the atoms share the space.", "Our own script averages the atoms' charges, and gives any maximum of the density on a bond between two like atoms of a non-metal or metalloid to those atoms.", "Electrons between the atoms, as in an electride, count as an atom's unless the density has a maximum there.", "The values leave out spin–orbit coupling.", "The remaining notes are on the crystal's structure and ground state.", "r²SCAN puts the magnetic metals Cr, Fe and Co too low in energy beside many of their compounds, so one that has been made can seem unstable, most of all where that element is among its competing phases.", "r²SCAN can give a metal moments that are too large, or that the real one lacks, and can choose the wrong order."], "values": {"mean_charges_e": {"Cr": 0.99, "Ni": -0.01, "Pt": -0.96}, "mean_basin_volumes_Å3": {"Cr": 9.7, "Ni": 11.1, "Pt": 17.7}}, "structure": {"cell": {"a": 3.696, "c": 3.626}, "sites": [["Cr", "1a", 0, 0, 0], ["Ni", "2e", 0, 0.5, 0.5], ["Pt", "1c", 0.5, 0.5, 0]], "relaxed_in": "r²SCAN", "starting_structure": "a calculated one from the Open Quantum Materials Database"}, "ground_state": {"method": "r²SCAN", "program": "our DFT code", "energy_above_hull_meV_per_atom": 79, "magnetic_order": "ferrimagnetic"}, "run_times": {"this_property": ["Our DFT code, r²SCAN single point with Bader charges (4 atoms, 4,056 k-points, spin-polarised): 69 s on 4 vCPUs (AMD EPYC)."]}}